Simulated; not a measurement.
{"formula": "MgHfMoO6", "space_group": "P4_2nm", "property": "band gap under pressure", "method": {"name": "r²SCAN, from cells of slightly less and more volume with the shape and atoms relaxed, at 0 K", "program": "dft", "known_error": "In our tests of r²SCAN on nine mostly stiff crystals without moments, the gap's dE/d ln V was on average 1.0 eV from the measured one and its dE/dP 7 meV per GPa, though a soft crystal's error per GPa can be many times that."}, "notes": ["The slopes leave out spin–orbit coupling, which can change them.", "The remaining notes are on the crystal's structure and ground state.", "The gap in r²SCAN is typically 20 to 30% too narrow, by our tests."], "values": {"gap_slope_with_pressure_meV_per_GPa": 13.3, "gap_slope_with_log_volume_eV": -2.39, "least_direct_gap_slope_with_log_volume_eV": -2.71, "hydrostatic_bulk_modulus_GPa": 180}, "structure": {"cell": {"a": 4.736, "c": 9.207}, "sites": [["Mg", "2a", 0, 0, 0], ["Hf", "2a", 0, 0, 0.3319], ["Mo", "2a", 0, 0, 0.6672], ["O", "4c", 0.1904, 0.1904, 0.5139], ["O", "4c", 0.1921, 0.1921, 0.8217], ["O", "4c", 0.2119, 0.2119, 0.1702]], "relaxed_in": "r²SCAN", "starting_structure": "a calculated one from the Alexandria database"}, "ground_state": {"method": "r²SCAN", "program": "dft", "energy_above_hull_meV_per_atom": 98, "band_gap_eV": 2.15, "band_gap_with_spin_orbit_eV": 2.15, "magnetic_order": "none"}, "notes_on_the_results": {"notes": ["With 2% less and more volume (steps of 0.02 in ln V), and the shape and atoms relaxed, the pressure changes by +3.76 and −3.42 GPa, which is a bulk modulus of 180 GPa. Each 1% of volume changes a by 0.38% and c by 0.24%.", "The r²SCAN gap changes by +44 meV when squeezed and by −51 meV when stretched, so dE/d ln V is −2.39 eV and dE/dP is 13.3 meV per GPa.", "The least direct gap changes by +55 meV when squeezed and by −54 meV when stretched, so its dE/d ln V is −2.71 eV and its dE/dP is 15.1 meV per GPa."]}, "run_times": {"this_property": ["r²SCAN relaxation in a fixed cell, 5 runs (18 atoms, 192 k-points): from 12 s (2 steps) to 23 s (6 steps) on 16 vCPUs, summing to 88 s.", "r²SCAN single point with band energies, 3 runs (18 atoms, 75 k-points): from 17 s to 18 s (both of those: bands at 30 k-points) on 4 vCPUs (AMD EPYC), summing to 53 s.", "Together these used 27 vCPU-minutes."]}}